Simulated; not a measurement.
{"what": "The least recoil energy that knocks Ru off a surface, as in sputtering and in the ion step of plasma atomic layer etching", "surface": "bare Ru(10-10), then modified (added O: 2 in the cell, or 2.2 per nm²)", "kick": "It's given to the Ru atom, along the outward normal.", "series": "Other records change the material, its ending, the modifier, its coverage, the kicked atoms or the angle.", "method": "Born–Oppenheimer molecular dynamics in plane-wave PAW DFT, with r²SCAN in VASP, a cutoff of 400 eV and no dipole correction. It has a shifted 2×2 mesh, Gaussian smearing of 0.2 eV, whose free energy it follows, and the PAW files O and Ru.", "search": "The kicked atoms are given one common velocity, and the rest start still, at 0 K. Velocity Verlet moves them on VASP's forces, with no thermostat and a time step that keeps each move under about 0.1 Å. As bonds stretch, the electrons are solved again from spin-polarised starts, and a lower state is taken. A trial near the threshold then goes back to about where that state became the lower. The energy that it still gains is added to the outward motion of the kicked atoms and their ligands. A trial ends once the leading atom has turned back, or has come clear, with whatever it carries, by 2.5 Å more than the covalent radii's sum and at least 4 Å, or by 0.8 Å less once it's over the whole slab and pulled by under 0.2 eV/Å. One that does neither in 1.6 ps or 700 steps, or that nears the slab's next image, counts as not leaving. One that is clear counts as leaving if it has energy to spare. That is its kinetic energy along the normal, less the binding that remains and the numerical drift of the total energy, of which a hot molecule, or one with atoms that weren't kicked, is charged only its rise's share. The binding comes from the slab and the fragment calculated apart, each neutral and as it stands. Kicks are tried until one that takes it off and one that doesn't lie within 6%. That assumes that a stronger kick never does less, which can fail where the atom runs into others or can take them with it. Where that seemed likely, a weaker kick was tried too.", "limits": "This is one site and one direction, and counts only the first flight. What leaves is taken to be neutral, and the electrons stay in their lowest state that was found. Their total spin is free to change, which a real flight may be too quick for, and would then cost more. There are no vibrations, which would spread the threshold, and no spin–orbit coupling, which would lower it for a heavy open-shell atom. It isn't the ion energy at which sputtering begins, since an ion passes on only part of its energy, and that has to be turned outwards.", "check_against_measurements": "Three thresholds in r²SCAN were checked against electron-beam damage. A threshold's largest part is the energy to free an atom, which was checked by 24 elements' cohesive energies, without zero-point or spin–orbit terms. In r²SCAN those are a mean of 0.36 eV (6%) off, and the differences between elements 0.51 eV (25%), of which 94% have the right sign. The three thresholds meet the marks that were set beforehand, but those differences miss theirs, of 20%, so a comparison between elemental solids is rough. Ru's own cohesive energy is 6.36 eV, 5.7% under the measured one (Kittel, 2005). Its bonds to other elements weren't checked.", "slab": "Ru₆₄O₂, over 92 Å². The slab was cut from the bulk crystal, with 8 atomic layers. The lowest 2 are held at the bulk's places. The modified layer is the lowest, in r²SCAN+rVV10 in our DFT code, of those that learned potentials proposed after 8,117 trial structures. A plasma leaves a layer that is less ordered, and often thicker. Its lattice is r²SCAN+rVV10's, from our DFT code. Its free atoms were relaxed in r²SCAN in VASP, to a largest force of 0.04 eV/Å.", "threshold_in_r²SCAN": {"eV": 8.92, "between_eV": [8.776, 9.066], "found": "as the middle of those two kicks, to within 1.6%", "the_Ru_leaves_just_above_it_as": "Ru", "ratio_to_the_frozen_removal_energy": 1.14}, "the_kicked_atoms": {"about": "In r²SCAN, before the kick. Bonds are judged by distance, up to 1.25 times the covalent radii's sum, but none is counted between a compound's cations, and only one for an H on a non-metal. Bader's charges scatter by about 0.1 e between like atoms.", "kicked_mass_Da": 101.1, "depth_of_the_Ru_under_the_highest_atom_Å": 1.01, "bonds_to_the_rest_Å": {"Ru–Ru": [2.6, 2.6, 2.65, 2.65, 2.65, 2.66, 2.68, 2.69], "Ru–O": [2.02]}, "in_the_way": "Going straight, a kicked Ru would pass 1.75 Å from O 65. They're 2.02 Å apart at rest, and their covalent radii sum to 2.12. So it probably has to squeeze past, and the threshold may not be a measure of its bonds alone.", "Bader_charges_e": {"the_kicked_Ru": 0.21, "mean_of_the_atoms_that_hold_it": {"O": -0.83, "Ru": 0.06}}}, "trials_in_r²SCAN": [{"kick_eV": 8.776, "outcome": "the Ru turned back", "after_fs": 328, "steps_calculated": 120, "highest_rise_Å": 3.85, "gained_by_changes_of_spin_state_eV": 0.1, "drift_of_the_total_energy_%_of_the_kick": -0.1}, {"kick_eV": 9.066, "outcome": "Ru leaves", "after_fs": 234, "steps_calculated": 91, "highest_rise_Å": 4.53, "binding_that_remains_eV": 0.19, "spare_eV": 0.14, "gained_by_changes_of_spin_state_eV": 0.14, "drift_of_the_total_energy_%_of_the_kick": 0.2}, {"kick_eV": 9.367, "outcome": "Ru leaves", "after_fs": 197, "steps_calculated": 77, "highest_rise_Å": 4.48, "binding_that_remains_eV": 0.14, "spare_eV": 0.57, "gained_by_changes_of_spin_state_eV": 0.1, "drift_of_the_total_energy_%_of_the_kick": 0.6}, {"kick_eV": 9.998, "outcome": "Ru leaves", "after_fs": 167, "steps_calculated": 68, "highest_rise_Å": 4.5, "kinetic_energy_along_the_normal_eV": 1.71, "binding_that_remains_eV": 0.18, "spare_eV": 1.37, "gained_by_changes_of_spin_state_eV": 0.1, "drift_of_the_total_energy_%_of_the_kick": 0.6}, {"kick_eV": 11.39, "outcome": "Ru leaves", "after_fs": 140, "steps_calculated": 54, "highest_rise_Å": 4.55, "kinetic_energy_along_the_normal_eV": 3.24, "binding_that_remains_eV": 0.14, "spare_eV": 3.08, "gained_by_changes_of_spin_state_eV": 0.26, "drift_of_the_total_energy_%_of_the_kick": 0.2}], "least_energy_of_a_particle_that_could_give_the_kick": {"about": "By the kinematics of one elastic head-on collision, from the r²SCAN threshold. They hold only for one direct hit from behind the atom, as by an electron that has crossed a thin foil, and aren't thresholds for a plasma's ions.", "an_ion_eV": {"He": 60.9, "Ne": 16.1, "Ar": 11.0, "Kr": 9.0, "Xe": 9.07}, "an_electron_keV": 314.0}, "tests_of_the_method": {"The frozen removal energy in r²SCAN on a shifted 3×4 mesh": {"eV": 7.78, "difference_eV": -0.06, "difference_%": -0.8}}, "structure": {"about": "In Å, with atoms counted from 0.", "cell": [[10.788, 0.0, 0.0], [0.0, 8.504, 0.0], [0.0, 0.0, 22.7]], "symbols": ["Ru", "Ru", "Ru", "Ru", "Ru", "Ru", "Ru", "Ru", "Ru", "Ru", "Ru", "Ru", "Ru", "Ru", "Ru", "Ru", "Ru", "Ru", "Ru", "Ru", "Ru", "Ru", "Ru", "Ru", "Ru", "Ru", "Ru", "Ru", "Ru", "Ru", "Ru", "Ru", "Ru", "Ru", "Ru", "Ru", "Ru", "Ru", "Ru", "Ru", "Ru", "Ru", "Ru", "Ru", "Ru", "Ru", "Ru", "Ru", "Ru", "Ru", "Ru", "Ru", "Ru", "Ru", "Ru", "Ru", "Ru", "Ru", "Ru", "Ru", "Ru", "Ru", "Ru", "Ru", "O", "O"], "positions": [[2.697, 1.063, 2.0], [2.697, 5.315, 2.0], [5.394, 1.063, 2.0], [5.394, 5.315, 2.0], [8.091, 1.063, 2.0], [8.091, 5.315, 2.0], [0.0, 1.063, 2.0], [0.0, 5.315, 2.0], [4.045, 3.189, 2.779], [4.045, 7.441, 2.779], [6.742, 3.189, 2.779], [6.742, 7.441, 2.779], [9.44, 3.189, 2.779], [9.44, 7.441, 2.779], [1.348, 3.189, 2.779], [1.348, 7.441, 2.779], [4.039, 1.064, 4.274], [4.049, 5.317, 4.28], [6.75, 1.063, 4.275], [6.74, 5.313, 4.279], [9.446, 1.062, 4.276], [9.44, 5.315, 4.281], [1.344, 1.065, 4.275], [1.349, 5.316, 4.281], [5.393, 3.182, 5.061], [5.396, 7.447, 5.062], [8.094, 3.192, 5.054], [8.09, 7.446, 5.053], [0.0, 3.188, 5.052], [0.002, 7.443, 5.052], [2.698, 3.189, 5.053], [2.695, 7.444, 5.052], [5.395, 1.063, 6.696], [5.396, 5.316, 6.663], [8.086, 1.052, 6.676], [8.092, 5.31, 6.663], [0.002, 1.064, 6.665], [0.001, 5.317, 6.668], [2.703, 1.072, 6.675], [2.695, 5.313, 6.662], [6.742, 3.166, 7.453], [6.746, 7.42, 7.399], [9.435, 3.197, 7.426], [9.436, 7.437, 7.428], [1.35, 3.193, 7.427], [1.354, 7.433, 7.427], [4.042, 3.209, 7.397], [4.046, 7.463, 7.45], [6.763, 1.041, 8.979], [6.761, 5.288, 8.963], [9.466, 1.087, 8.969], [9.445, 5.331, 8.988], [1.324, 1.04, 8.968], [1.34, 5.299, 8.986], [4.021, 1.084, 8.979], [4.027, 5.339, 8.958], [8.123, 3.21, 9.664], [8.108, 7.444, 9.718], [0.014, 3.182, 9.657], [-0.019, 7.452, 9.656], [2.683, 3.191, 9.715], [2.67, 7.417, 9.662], [5.354, 3.251, 9.686], [5.425, 7.378, 9.689], [4.064, 2.116, 10.731], [6.72, 0.009, 10.729]], "held_atoms": [0, 1, 2, 3, 4, 5, 6, 7, 8, 9, 10, 11, 12, 13, 14, 15], "kicked_atoms": [57], "direction_of_the_kick": [0, 0, 1], "moves_of_over_0.2_Å_by_the_end_of_the_trial_at_9.066_eV": {"Ru 48": [0.24, -0.12, 0.23], "Ru 57": [-0.07, 0.44, 4.53], "O 65": [-0.5, -0.13, 0.17]}}, "run_times": ["r²SCAN relaxation in VASP (66 atoms): 999 s on 32 vCPUs (AMD EPYC).", "single point in VASP (r²SCAN), 8 runs (65 to 66 atoms): 660 to 8,304 s each on 32 vCPUs (AMD EPYC, Intel Xeon).", "single points of a free atom or molecule in VASP, in several spin states (r²SCAN) (1 atoms): 631 s on 16 vCPUs (AMD EPYC).", "a leg of a r²SCAN trajectory in VASP, 25 runs (66 atoms): 2,767 to 13,029 s each on 32 vCPUs (AMD EPYC, Intel Xeon).", "single points in VASP (r²SCAN, r²SCAN+rVV10, PBEsol, RPBE), 2 runs (65 to 66 atoms): 480 to 1,933 s each on 32 vCPUs (AMD EPYC).", "single points of a free atom or molecule in VASP, in several spin states (r²SCAN, r²SCAN+rVV10, PBEsol, RPBE) (1 atoms): 620 s on 16 vCPUs (AMD EPYC).", "r²SCAN single point in VASP, with Bader's charges by critic2 (66 atoms): 323 s on 32 vCPUs (AMD EPYC)."]}